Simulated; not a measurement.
{"material": "amorphous SiO₂/largely crystalline HfO₂ with an oxide layer of Ti", "family": "dipole layers between amorphous silica and largely crystalline hafnia", "design": {"dopant": "Ti", "codopant": null, "share": 50}, "added_cations_1e14_per_cm2": {"Ti": 7.26}, "method": "Learned potentials made this structure. NEP89 quenched the two films, and PET-MAD relaxed them, and then, with every mass set to 25 u, melted the middle of the stack at 5000 K, held it at 3200 K for 4.5 ps, cooled it to 1400 K in 9 ps and then to 100 K, and relaxed it. r²SCAN at 500 eV (PAW, Γ point, dipole correction) then relaxed it for up to 12 steps, towards 0.12 eV/Å. Atoms tagged 0 stayed where the potentials put them, and those tagged 2 moved as one body. The undoped stacks' and crystalline oxides' values were calculated beforehand in the DFT code, with the same PAW files. A threshold shift is the vacuum step of a blank, which is the same stack with a layer of HfO₂, less this stack's.", "check_against_measurements": "This method missed its check: for six elements, differences between mean shifts were 0.32 V off, where 0.25 was allowed and predicting no change gives 0.44. That supports a large change's direction, and not its size. The other quantities are unchecked. Measured with Ti alone, in other stacks: about +0.25 V for 1 nm of its oxide (Maeng et al., Applied Physics Letters 96, 082905, 2010).", "limits": "There is no silicon channel, gate metal or fixed charge, and the layer was put at the interface by hand. The potentials have no explicit long-range electrostatics. PET-MAD's energies favour large dipoles more than r²SCAN's do, so it probably exaggerates differences between layers. The slab's free faces can set its gap. The melt's height is fixed by an assumed volume for each oxide, which the added thickness mostly repeats.", "note": "This is one small glass. Its step scatters from glass to glass by 0.6 to 1.2 V, depending on the layer, so only the mean of many is a prediction. A state's shares are as the DFT code divides it among the atoms, and another division would give other shares.", "zero_of_the_shifts": "The blank only adds HfO₂ to HfO₂, which should shift nothing, yet its vacuum step lies 0.26 ± 0.05 V from that of the stack with no layer, for an unknown cause. So the zero of these shifts is unsure by about that much, and those from the blank were mostly more negative than the measured ones. This layer's mean shift is negative from the blank and positive from the stack with no layer, so the calculation doesn't show which way it moves a threshold.", "threshold_shift_of_all_cells_V": {"mean": -0.029, "standard_error": 0.062, "cells": 127, "mean_from_the_stack_with_no_layer": 0.234}, "r2SCAN": {"vacuum_step_hafnia_less_silica_eV": -1.352, "slab_gap_eV": 3.234, "highest_filled_state_shares": {"O": 0.94, "Si": 0.0, "Hf": 0.04, "Ti": 0.01}, "lowest_empty_state_shares": {"O": 0.22, "Si": 0.01, "Hf": 0.02, "Ti": 0.75}, "threshold_shift_V": -0.071, "largest_force_left_eV_per_angstrom": 0.576, "dopants": {"Ti": {"effective_coordination_number": 4.54, "oxygen_bond_angstrom": 1.881, "share_of_its_oxygens_on_Si": 0.31, "share_of_its_oxygens_on_Hf": 0.75}}, "Si_O_Si_bridges": 42, "oxygens_on_one_Si": 12, "O_O_bonds": 0}, "structure_from_the_learned_potentials": {"cell_angstrom": [10.5, 10.5, 29.0], "elements": "O O Si O O O O O O Si Si O Si Si Si O O O Si O O O Si O O O Si Si O O Si O O O Si O Si O O Si O O O O O Si O Si O Si Si O O Si Si Si O O O O O Si O O O O Si Si O O O O Hf Hf O Hf O O Hf O Hf O O Hf Hf O Hf O Hf O O O O O O Hf O O O O O Hf O Hf O O Hf Hf O O Hf O O O O O O O O O Hf O O O O Hf O O Hf Hf Hf O O Hf O Hf Hf O O O O O Hf O Ti Ti O O O O O O O O O O O Ti Ti Ti Ti O O O O Ti Ti O", "tags": "100001000111110101000100000111101001000111011101100111001001000100101010111212121111222121222211111122111121212122212122121122121111222222221122111111111111111111111111", "positions_angstrom": [[5.067, 4.254, 10.26], [2.27, 1.735, 8.511], [4.449, 5.534, 6.314], [8.019, 7.15, 5.321], [8.524, 3.012, 6.546], [0.2, 4.965, 10.641], [5.318, 6.712, 5.573], [0.569, 9.319, 8.761], [6.514, 10.289, 7.811], [2.752, 0.719, 9.712], [0.746, 7.557, 12.37], [5.874, 8.456, 9.863], [8.457, 3.798, 12.724], [0.7, 1.252, 11.686], [6.81, 8.898, 8.629], [4.992, 1.871, 13.161], [5.598, 1.404, 5.948], [8.326, 9.06, 9.251], [6.651, 0.181, 6.213], [6.735, 7.722, 7.519], [9.37, 0.597, 7.965], [3.203, 3.659, 12.328], [8.494, 4.187, 7.658], [1.124, 5.967, 8.437], [9.398, 8.479, 7.012], [2.342, 7.92, 7.29], [1.857, 1.486, 6.923], [9.952, 3.605, 10.247], [3.941, 1.284, 10.676], [1.181, 9.079, 12.864], [9.098, 1.079, 13.559], [7.057, 4.287, 8.358], [6.897, 3.514, 13.019], [2.818, 5.676, 6.22], [5.484, 4.293, 8.703], [8.812, 5.31, 13.042], [4.62, 2.615, 6.446], [8.17, 0.663, 5.776], [8.886, 5.684, 7.242], [5.588, 8.699, 11.428], [9.875, 7.539, 13.244], [4.791, 5.64, 12.364], [1.88, 10.378, 6.692], [6.504, 7.86, 12.498], [0.466, 2.442, 10.632], [1.316, 5.946, 10.047], [4.791, 5.529, 7.909], [3.925, 4.706, 11.342], [4.063, 8.272, 11.85], [1.972, 9.331, 7.925], [1.638, 6.504, 6.97], [6.355, 2.597, 15.371], [9.761, 0.635, 12.129], [6.444, 2.188, 13.831], [9.27, 1.555, 6.642], [6.573, 7.714, 5.899], [0.873, 7.342, 10.786], [0.367, 1.914, 6.364], [4.869, 4.063, 5.714], [7.472, 0.95, 13.592], [4.868, 2.918, 8.048], [9.285, 6.987, 6.36], [3.149, 9.836, 8.917], [8.626, 3.476, 11.146], [9.59, 3.572, 8.686], [6.321, 9.27, 5.426], [4.543, 0.739, 12.087], [9.541, 9.507, 8.268], [1.62, 0.281, 10.791], [3.066, 2.214, 6.126], [2.812, 5.518, 10.466], [0.346, 6.641, 5.968], [0.026, 8.81, 14.786], [6.649, 7.151, 18.527], [10.117, 0.643, 19.974], [3.084, 0.893, 22.142], [6.671, 3.333, 19.932], [8.334, 9.985, 21.663], [4.618, 9.769, 19.49], [6.583, 7.58, 23.676], [8.458, 4.47, 19.587], [3.111, 3.405, 19.371], [10.247, 3.239, 19.623], [5.744, 4.356, 16.071], [10.084, 6.141, 22.153], [3.08, 4.767, 23.627], [8.337, 3.476, 23.249], [3.789, 10.375, 17.601], [4.835, 8.728, 23.247], [6.407, 0.709, 19.823], [1.335, 7.257, 21.861], [4.832, 2.011, 21.856], [4.834, 7.259, 21.858], [3.082, 10.017, 23.61], [8.335, 0.687, 18.093], [8.326, 9.751, 19.548], [8.328, 3.075, 18.085], [1.967, 9.305, 15.355], [10.106, 5.878, 20.071], [10.083, 8.626, 19.836], [10.082, 7.579, 23.676], [3.084, 6.14, 22.153], [0.206, 2.642, 16.949], [1.378, 9.776, 19.549], [3.044, 0.542, 20.072], [8.353, 5.856, 18.171], [6.583, 6.143, 22.15], [0.16, 4.456, 16.155], [10.088, 2.326, 23.67], [1.367, 8.063, 18.131], [8.334, 8.731, 23.248], [8.81, 4.883, 15.683], [8.339, 4.735, 21.67], [1.338, 2.011, 21.851], [1.329, 9.982, 21.663], [5.421, 2.939, 17.777], [6.586, 10.023, 23.619], [6.568, 5.882, 20.07], [4.839, 9.984, 21.664], [10.089, 4.769, 23.627], [1.442, 4.38, 19.599], [3.084, 2.323, 23.676], [8.328, 8.303, 18.103], [1.452, 1.778, 13.035], [4.83, 4.733, 21.67], [4.833, 3.476, 23.251], [4.798, 8.01, 18.18], [6.584, 4.77, 23.621], [2.603, 6.001, 14.975], [4.896, 4.326, 19.437], [10.033, 7.138, 18.452], [3.114, 5.898, 19.779], [8.332, 7.26, 21.859], [10.086, 0.892, 22.143], [6.584, 2.329, 23.672], [1.334, 8.726, 23.247], [6.584, 0.894, 22.144], [3.086, 7.577, 23.679], [10.083, 10.021, 23.618], [8.335, 2.01, 21.856], [0.719, 5.274, 17.911], [1.027, 0.378, 17.803], [1.337, 3.475, 23.249], [1.334, 4.731, 21.668], [9.928, 1.779, 18.332], [3.092, 7.237, 18.417], [0.655, 6.413, 15.454], [2.009, 6.82, 13.118], [4.094, 7.533, 14.443], [6.636, 6.01, 14.85], [9.33, 2.72, 13.643], [1.608, 4.119, 14.731], [3.524, 10.437, 13.071], [4.147, 4.553, 15.017], [9.75, 0.115, 14.675], [6.539, 8.712, 19.83], [2.866, 1.679, 15.416], [2.444, 0.261, 16.523], [2.65, 2.784, 13.943], [3.022, 8.743, 13.326], [6.828, 2.054, 18.549], [3.047, 6.358, 16.842], [5.779, 10.284, 11.697], [5.513, 5.448, 17.79], [8.973, 7.835, 15.59], [5.506, 6.73, 13.529], [8.626, 6.313, 14.617], [3.044, 8.564, 19.889]]}, "structure_after_r2SCAN": {"cell_angstrom": [10.5, 10.5, 29.0], "elements": "O O Si O O O O O O Si Si O Si Si Si O O O Si O O O Si O O O Si Si O O Si O O O Si O Si O O Si O O O O O Si O Si O Si Si O O Si Si Si O O O O O Si O O O O Si Si O O O O Hf Hf O Hf O O Hf O Hf O O Hf Hf O Hf O Hf O O O O O O Hf O O O O O Hf O Hf O O Hf Hf O O Hf O O O O O O O O O Hf O O O O Hf O O Hf Hf Hf O O Hf O Hf Hf O O O O O Hf O Ti Ti O O O O O O O O O O O Ti Ti Ti Ti O O O O Ti Ti O", "tags": "100001000111110101000100000111101001000111011101100111001001000100101010111212121111222121222211111122111121212122212122121122121111222222221122111111111111111111111111", "positions_angstrom": [[5.053, 4.26, 10.236], [2.27, 1.735, 8.511], [4.449, 5.534, 6.314], [8.019, 7.15, 5.321], [8.524, 3.012, 6.546], [0.378, 4.88, 10.637], [5.318, 6.712, 5.573], [0.569, 9.319, 8.761], [6.514, 10.289, 7.811], [2.782, 0.729, 9.704], [0.73, 7.787, 12.387], [5.873, 8.531, 9.877], [8.627, 3.962, 12.763], [0.663, 1.225, 11.64], [6.81, 8.898, 8.629], [5.194, 2.131, 12.927], [5.598, 1.404, 5.948], [8.33, 9.053, 9.249], [6.651, 0.181, 6.213], [6.735, 7.722, 7.519], [9.37, 0.597, 7.965], [3.185, 3.861, 12.192], [8.494, 4.187, 7.658], [1.124, 5.967, 8.437], [9.398, 8.479, 7.012], [2.342, 7.92, 7.29], [1.857, 1.486, 6.923], [9.994, 3.608, 10.235], [4.009, 1.303, 10.602], [1.246, 9.289, 12.876], [9.172, 1.216, 13.657], [7.057, 4.287, 8.358], [7.085, 3.8, 13.197], [2.818, 5.676, 6.22], [5.484, 4.293, 8.703], [9.129, 5.468, 12.939], [4.62, 2.615, 6.446], [8.17, 0.663, 5.776], [8.886, 5.684, 7.242], [5.791, 8.833, 11.459], [9.847, 7.904, 13.263], [4.913, 5.801, 12.189], [1.88, 10.378, 6.692], [6.728, 7.954, 12.454], [0.391, 2.336, 10.523], [1.321, 6.031, 10.055], [4.791, 5.529, 7.909], [3.964, 4.904, 11.248], [4.333, 8.383, 12.057], [1.972, 9.331, 7.925], [1.638, 6.504, 6.97], [6.13, 2.889, 15.367], [9.727, 0.703, 12.199], [6.474, 2.456, 13.876], [9.27, 1.555, 6.642], [6.573, 7.714, 5.899], [0.746, 7.381, 10.821], [0.367, 1.914, 6.364], [4.869, 4.063, 5.714], [7.543, 1.22, 13.782], [4.868, 2.918, 8.048], [9.285, 6.987, 6.36], [3.149, 9.836, 8.917], [8.699, 3.558, 11.197], [9.59, 3.572, 8.686], [6.321, 9.27, 5.426], [4.714, 0.891, 12.01], [9.541, 9.507, 8.268], [1.657, 0.28, 10.792], [3.066, 2.214, 6.126], [2.878, 5.793, 10.42], [0.346, 6.641, 5.968], [0.175, 8.946, 15.026], [5.804, 7.731, 18.036], [9.377, 1.313, 19.415], [2.239, 1.519, 21.709], [5.734, 3.874, 19.512], [7.489, 10.61, 21.23], [3.886, 10.228, 19.185], [5.738, 8.206, 23.244], [7.484, 5.158, 19.175], [2.239, 4.0, 18.943], [9.198, 3.939, 19.332], [5.957, 4.84, 15.93], [9.239, 6.766, 21.72], [2.235, 5.392, 23.194], [7.492, 4.102, 22.817], [4.187, 11.173, 17.383], [3.99, 9.353, 22.814], [5.617, 1.261, 19.545], [0.49, 7.882, 21.428], [3.988, 2.637, 21.423], [3.989, 7.885, 21.426], [2.237, 10.643, 23.177], [7.409, 1.314, 17.726], [7.503, 10.319, 19.082], [7.274, 3.768, 17.612], [2.27, 9.509, 15.202], [9.157, 6.553, 19.591], [9.365, 9.308, 19.09], [9.237, 8.205, 23.243], [2.239, 6.766, 21.72], [-0.418, 2.997, 16.9], [0.653, 10.505, 19.025], [2.289, 1.118, 19.647], [7.472, 6.415, 17.585], [5.738, 6.769, 21.717], [-0.033, 4.712, 15.827], [9.243, 2.952, 23.237], [0.579, 8.525, 17.201], [7.489, 9.356, 22.815], [8.602, 5.116, 15.436], [7.494, 5.361, 21.237], [0.493, 2.636, 21.418], [0.484, 10.608, 21.23], [4.505, 3.49, 17.388], [5.741, 10.648, 23.186], [5.772, 6.506, 19.639], [3.994, 10.609, 21.231], [9.244, 5.394, 23.194], [0.569, 4.932, 19.223], [2.239, 2.949, 23.244], [7.413, 8.905, 17.611], [1.425, 1.862, 12.927], [3.984, 5.358, 21.238], [3.988, 4.102, 22.818], [3.895, 8.467, 17.797], [5.739, 5.395, 23.188], [2.64, 6.11, 14.817], [4.048, 4.88, 18.925], [9.16, 7.709, 17.811], [2.16, 6.503, 19.433], [7.488, 7.885, 21.426], [9.241, 1.517, 21.71], [5.739, 2.955, 23.24], [0.489, 9.352, 22.815], [5.739, 1.52, 21.712], [2.241, 8.202, 23.246], [9.238, 10.646, 23.185], [7.49, 2.636, 21.424], [-0.043, 5.783, 17.529], [1.283, 0.673, 17.193], [0.492, 4.101, 22.816], [0.489, 5.357, 21.235], [8.846, 2.595, 18.065], [2.189, 7.708, 17.967], [0.49, 6.514, 15.053], [2.051, 7.054, 13.051], [4.064, 7.724, 14.489], [6.713, 6.445, 14.653], [9.49, 2.873, 13.701], [1.66, 4.236, 14.656], [3.679, 10.651, 13.021], [4.382, 5.076, 14.754], [9.851, 0.237, 14.755], [5.733, 9.247, 19.431], [3.103, 1.951, 15.104], [2.761, 0.588, 16.225], [2.595, 2.966, 13.701], [3.059, 8.996, 13.403], [5.795, 2.495, 18.119], [2.507, 6.418, 16.716], [5.967, 10.424, 11.681], [5.008, 5.913, 17.346], [8.964, 7.998, 15.654], [5.407, 6.983, 13.4], [8.637, 6.622, 14.358], [2.086, 9.139, 19.314]]}, "run_times": ["melt and quench of 2 cells with the learned potential PET-MAD, 64 runs (168 atoms): 2,288 to 5,323 s each on 4 vCPUs (AMD EPYC, Intel Xeon).", "r²SCAN relaxation, 128 runs (168 atoms): 71 to 881 s each on 16 vCPUs (AMD EPYC, Intel Xeon).", "HSE06 single point, 4 runs (168 atoms): 429 to 846 s each on 16 vCPUs (AMD EPYC, Intel Xeon)."]}